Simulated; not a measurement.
{"formula": "BaBiO3", "space_group": "P2_1/c", "property": "infrared spectrum", "method": {"name": "r²SCAN, from the harmonic vibrations at Γ and the Born charges", "program": "dft", "known_error": "In our tests of r²SCAN on 200 measured infrared and Raman lines of 41 crystals, half of the frequencies were within 1.6% and nine in ten within 7%, soft ones worst, but no intensity was compared with a measurement."}, "notes": ["By symmetry, the optical modes are 12Ag + 12Bg, seen in Raman spectra alone; and 17Au + 16Bu, seen in infrared spectra alone.", "Only a few kinds of bond are examined in naming a mode's motion, so it may also stretch others.", "The lines are at their harmonic, transverse frequencies. Stability away from Γ wasn't calculated. Intensities are areas, averaged over directions and for a mole of the formula as it's written. A relative one has the largest as 100, and is null where symmetry forbids the line. Brackets give the direction of the field that is absorbed. Only the main shares of the kinetic energy are given.", "The values leave out spin–orbit coupling."], "caution": "Some of these results are doubtful; see the notes after them.", "structure": {"cell": {"a": 6.2, "b": 6.154, "c": 10.645, "beta": 125.31}, "sites": [["Ba", "4e", 0.243, 0.0103, 0.7491], ["Bi", "2a", 0, 0, 0], ["Bi", "2d", 0.5, 0, 0.5], ["O", "4e", 0.1871, 0.2455, 0.461], ["O", "4e", 0.2127, 0.7295, 0.4616], ["O", "4e", 0.3103, 0.0071, 0.2395]], "relaxed_in": "r²SCAN", "starting_structure": "a measured one from the Crystallography Open Database"}, "values": {"infrared_active_lines": 33, "strongest_line_cm-1": 420, "its_intensity_km_per_mol": 856, "total_intensity_km_per_mol": 5600, "highest_polar_longitudinal_frequency_cm-1": 526, "lines": [{"frequency_cm-1": 26, "symmetry": "Ag", "relative_intensity": null, "raman_active": true, "kinetic_energy": "Ba 58%, O 42%"}, {"frequency_cm-1": 60, "symmetry": "Au (∥ b)", "relative_intensity": 0, "raman_active": false, "kinetic_energy": "Ba 64%, Bi 25%"}, {"frequency_cm-1": 62, "symmetry": "Bg", "relative_intensity": null, "raman_active": true, "kinetic_energy": "O 75%, Ba 25%"}, {"frequency_cm-1": 64, "symmetry": "Bu (⊥ b)", "relative_intensity": 0, "raman_active": false, "kinetic_energy": "Ba 67%, Bi 31%"}, {"frequency_cm-1": 67, "symmetry": "Bg", "relative_intensity": null, "raman_active": true, "kinetic_energy": "O 96%"}, {"frequency_cm-1": 70, "symmetry": "Au (∥ b)", "relative_intensity": 0, "raman_active": false, "kinetic_energy": "Ba 53%, Bi 43%"}, {"frequency_cm-1": 81, "symmetry": "Bu (⊥ b)", "relative_intensity": 0, "raman_active": false, "kinetic_energy": "Bi 73%, O 16%"}, {"frequency_cm-1": 85, "symmetry": "Bg", "relative_intensity": null, "raman_active": true, "kinetic_energy": "Ba 95%"}, {"frequency_cm-1": 87, "symmetry": "Au (∥ b)", "relative_intensity": 1, "raman_active": false, "kinetic_energy": "Bi 58%, Ba 37%"}, {"frequency_cm-1": 92, "symmetry": "Au (∥ b)", "relative_intensity": 16, "raman_active": false, "kinetic_energy": "Ba 51%, Bi 32%, O 16%"}, {"frequency_cm-1": 92, "symmetry": "Au (∥ b)", "relative_intensity": 2, "raman_active": false, "kinetic_energy": "Bi 85%"}, {"frequency_cm-1": 97, "symmetry": "Ag", "relative_intensity": null, "raman_active": true, "kinetic_energy": "Ba 93%"}, {"frequency_cm-1": 98, "symmetry": "Ag", "relative_intensity": null, "raman_active": true, "kinetic_energy": "Ba 82%, O 18%"}, {"frequency_cm-1": 100, "symmetry": "Bu (⊥ b)", "relative_intensity": 9, "raman_active": false, "kinetic_energy": "Ba 63%, Bi 29%"}, {"frequency_cm-1": 101, "symmetry": "Bg", "relative_intensity": null, "raman_active": true, "kinetic_energy": "Ba 73%, O 27%"}, {"frequency_cm-1": 107, "symmetry": "Bg", "relative_intensity": null, "raman_active": true, "kinetic_energy": "Ba 91%"}, {"frequency_cm-1": 111, "symmetry": "Bu (⊥ b)", "relative_intensity": 3, "raman_active": false, "kinetic_energy": "Ba 54%, Bi 37%"}, {"frequency_cm-1": 112, "symmetry": "Au (∥ b)", "relative_intensity": 0, "raman_active": false, "kinetic_energy": "Bi 73%, O 25%"}, {"frequency_cm-1": 118, "symmetry": "Bu (⊥ b)", "relative_intensity": 0, "raman_active": false, "kinetic_energy": "Bi 42%, O 38%, Ba 19%"}, {"frequency_cm-1": 120, "symmetry": "Ag", "relative_intensity": null, "raman_active": true, "kinetic_energy": "Ba 60%, O 40%"}, {"frequency_cm-1": 138, "symmetry": "Bu (⊥ b)", "relative_intensity": 43, "raman_active": false, "kinetic_energy": "Bi 71%, O 28%"}, {"frequency_cm-1": 140, "symmetry": "Au (∥ b)", "relative_intensity": 33, "raman_active": false, "kinetic_energy": "Bi 65%, O 31%"}, {"frequency_cm-1": 145, "symmetry": "Bu (⊥ b)", "relative_intensity": 46, "raman_active": false, "kinetic_energy": "Bi 71%, O 27%"}, {"frequency_cm-1": 150, "symmetry": "Ag", "relative_intensity": null, "raman_active": true, "kinetic_energy": "O 97%"}, {"frequency_cm-1": 155, "symmetry": "Au (∥ b)", "relative_intensity": 0, "raman_active": false, "kinetic_energy": "Bi 37%, Ba 34%, O 29%"}, {"frequency_cm-1": 176, "symmetry": "Au (∥ b)", "relative_intensity": 0, "raman_active": false, "kinetic_energy": "O 82%"}, {"frequency_cm-1": 185, "symmetry": "Ag", "relative_intensity": null, "raman_active": true, "kinetic_energy": "O 97%"}, {"frequency_cm-1": 189, "symmetry": "Au (∥ b)", "relative_intensity": 3, "raman_active": false, "kinetic_energy": "O 96%"}, {"frequency_cm-1": 199, "symmetry": "Bu (⊥ b)", "relative_intensity": 2, "raman_active": false, "kinetic_energy": "O 87%"}, {"frequency_cm-1": 210, "symmetry": "Bg", "relative_intensity": null, "raman_active": true, "kinetic_energy": "O 91%"}, {"frequency_cm-1": 215, "symmetry": "Bu (⊥ b)", "relative_intensity": 13, "raman_active": false, "kinetic_energy": "O 85%"}, {"frequency_cm-1": 220, "symmetry": "Au (∥ b)", "relative_intensity": 23, "raman_active": false, "kinetic_energy": "O 77%, Bi 21%"}, {"frequency_cm-1": 226, "symmetry": "Au (∥ b)", "relative_intensity": 29, "raman_active": false, "kinetic_energy": "O 68%, Bi 31%"}, {"frequency_cm-1": 231, "symmetry": "Bu (⊥ b)", "relative_intensity": 47, "raman_active": false, "kinetic_energy": "O 60%, Bi 40%"}, {"frequency_cm-1": 240, "symmetry": "Bu (⊥ b)", "relative_intensity": 28, "raman_active": false, "kinetic_energy": "O 87%"}, {"frequency_cm-1": 249, "symmetry": "Bu (⊥ b)", "relative_intensity": 25, "raman_active": false, "kinetic_energy": "O 62%, Bi 33%"}, {"frequency_cm-1": 250, "symmetry": "Ag", "relative_intensity": null, "raman_active": true, "kinetic_energy": "O 100%"}, {"frequency_cm-1": 256, "symmetry": "Bu (⊥ b)", "relative_intensity": 24, "raman_active": false, "kinetic_energy": "O 77%, Bi 20%"}, {"frequency_cm-1": 274, "symmetry": "Au (∥ b)", "relative_intensity": 0, "raman_active": false, "kinetic_energy": "O 71%, Bi 27%"}, {"frequency_cm-1": 281, "symmetry": "Bg", "relative_intensity": null, "raman_active": true, "kinetic_energy": "O 99%"}, {"frequency_cm-1": 293, "symmetry": "Bg", "relative_intensity": null, "raman_active": true, "kinetic_energy": "O 99%"}, {"frequency_cm-1": 302, "symmetry": "Ag", "relative_intensity": null, "raman_active": true, "kinetic_energy": "O 99%"}, {"frequency_cm-1": 319, "symmetry": "Ag", "relative_intensity": null, "raman_active": true, "kinetic_energy": "O 100%"}, {"frequency_cm-1": 336, "symmetry": "Au (∥ b)", "relative_intensity": 0, "raman_active": false, "kinetic_energy": "O 78%, Bi 22%"}, {"frequency_cm-1": 356, "symmetry": "Bg", "relative_intensity": null, "raman_active": true, "kinetic_energy": "O 100%"}, {"frequency_cm-1": 413, "symmetry": "Au (∥ b)", "relative_intensity": 4, "raman_active": false, "kinetic_energy": "O 97%", "motion": "stretches Bi–O"}, {"frequency_cm-1": 415, "symmetry": "Bu (⊥ b)", "relative_intensity": 45, "raman_active": false, "kinetic_energy": "O 96%", "motion": "stretches Bi–O"}, {"frequency_cm-1": 418, "symmetry": "Bu (⊥ b)", "relative_intensity": 60, "raman_active": false, "kinetic_energy": "O 96%", "motion": "stretches Bi–O"}, {"frequency_cm-1": 420, "symmetry": "Au (∥ b)", "relative_intensity": 100, "raman_active": false, "kinetic_energy": "O 96%", "motion": "stretches Bi–O"}, {"frequency_cm-1": 433, "symmetry": "Au (∥ b)", "relative_intensity": 0, "raman_active": false, "kinetic_energy": "O 96%", "motion": "stretches Bi–O"}, {"frequency_cm-1": 435, "symmetry": "Bu (⊥ b)", "relative_intensity": 95, "raman_active": false, "kinetic_energy": "O 97%", "motion": "stretches Bi–O"}, {"frequency_cm-1": 480, "symmetry": "Ag", "relative_intensity": null, "raman_active": true, "kinetic_energy": "O 100%", "motion": "stretches Bi–O"}, {"frequency_cm-1": 485, "symmetry": "Bg", "relative_intensity": null, "raman_active": true, "kinetic_energy": "O 100%", "motion": "stretches Bi–O"}, {"frequency_cm-1": 488, "symmetry": "Ag", "relative_intensity": null, "raman_active": true, "kinetic_energy": "O 100%", "motion": "stretches Bi–O"}, {"frequency_cm-1": 516, "symmetry": "Ag", "relative_intensity": null, "raman_active": true, "kinetic_energy": "O 100%", "motion": "stretches Bi–O"}, {"frequency_cm-1": 536, "symmetry": "Bg", "relative_intensity": null, "raman_active": true, "kinetic_energy": "O 100%", "motion": "stretches Bi–O"}, {"frequency_cm-1": 568, "symmetry": "Bg", "relative_intensity": null, "raman_active": true, "kinetic_energy": "O 100%", "motion": "stretches Bi–O"}]}, "ground_state": {"method": "r²SCAN", "program": "dft", "energy_above_hull_meV_per_atom": 0, "magnetic_order": "none"}, "notes_on_the_results": {"notes": ["The second strongest line, at 435 cm⁻¹, is 95% as strong as the strongest, so a small error could make them change places.", "The Born charges, as means over directions and each element's atoms, are 2.72 for Ba, 5.53 for Bi and −2.75 for O. A line's dipole needn't follow from the mean Born charges, since their principal values run from −4.54 to −1.79 for O.", "The remaining notes are on the crystal's structure and ground state.", "In r²SCAN, a gap as narrow as this crystal's is often half the real one, or less."]}, "run_times": {"this_property": ["r²SCAN DFPT Γ-point phonons, permittivity and Born charges with their ground state (20 atoms, 72 k-points, 384-point k-mesh for the density and further k-points of its own for the field's response): 4.7 min on 16 vCPUs (AMD EPYC)."]}}